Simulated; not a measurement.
{"formula": "NbCo", "space_group": "Pnma", "property": "magnetic ordering temperature, exchange couplings and magnons", "method": {"name": "r²SCAN linear response, with a classical Monte Carlo", "program": "The DFT code and UppASD 6.0.2"}, "notes": ["These values belong to the calculated collinear order, which may well not be the real one, and another order would have others.", "The spins are turned slightly, with all the electrons free to relax, and the energy is mapped on E = −Σ J e·e over pairs of unit vectors, so a positive J favours parallel spins.", "The Curie–Weiss temperature is much rougher than an ordering temperature, and can have the wrong sign where couplings compete.", "A coupling's neighbours are the number of such pairs that an atom of its first site has, on average.", "The remaining notes are on the crystal's structure and ground state.", "r²SCAN puts the magnetic metals Cr, Fe and Co too low in energy beside many of their compounds, so one that has been made can seem unstable, most of all where that element is among its competing phases.", "r²SCAN can give a metal moments that are too large, or that the real one lacks, and can choose the wrong order."], "caution": "Some of these results are doubtful; see the notes after them.", "structure": {"cell": {"a": 5.354, "b": 4.16, "c": 5.15}, "sites": [["Nb", "4c", 0.1613, 0.25, 0.1274], ["Co", "4c", 0.0637, 0.25, 0.643]], "relaxed_in": "r²SCAN", "starting_structure": "a calculated one from the Alexandria database"}, "values": {"neel_temperature_K": 306, "mean_field_temperature_K": 388, "curie_weiss_temperature_K": -546, "model_keeps_the_order": true, "magnon_bandwidth_meV": 280, "fastest_magnon_speed_km_per_s": 120, "slowest_magnon_speed_km_per_s": 97, "mean_spins_with_what_they_induce_μB": {"Co": 0.77}, "chief_couplings": [{"pair": "Co–Co", "distance_Å": 2.64, "neighbours": 2, "spins": "opposed", "J_meV": -20.1}, {"pair": "Co–Co", "distance_Å": 2.89, "neighbours": 2, "spins": "parallel", "J_meV": -2.3}, {"pair": "Co–Co", "distance_Å": 3.86, "neighbours": 4, "spins": "opposed", "J_meV": -14.3}, {"pair": "Co–Co", "distance_Å": 4.16, "neighbours": 2, "spins": "parallel", "J_meV": -1.8}, {"pair": "Co–Co", "distance_Å": 4.72, "neighbours": 4, "spins": "opposed", "J_meV": -0.6}, {"pair": "Co–Co", "distance_Å": 5.07, "neighbours": 4, "spins": "parallel", "J_meV": -1.8}, {"pair": "Co–Co", "distance_Å": 7.37, "neighbours": 2, "spins": "opposed", "J_meV": -2.2}]}, "ground_state": {"method": "r²SCAN", "program": "dft", "energy_above_hull_meV_per_atom": 70, "magnetic_order": "antiferromagnetic"}, "notes_on_the_results": {"notes": ["The state that began with all its spins parallel has lost its moments, and lies 40 meV per spin above this order in r²SCAN, which is far less than parallel spins do in the model. So its spins don't follow the model, and none of these values can be relied on.", "In this calculation it is a metal.", "All of one atom's couplings add up to: Co +100 meV. In such a sum each counts as positive where it favours this order. The model fades them out between 12 and 24 Å, and each sum is of the faded ones, though the chief couplings are given whole. In the model, parallel spins lie 121 meV per spin above this order, with the structure held.", "In the model this order is stable against every small turn, so no spiral, canting or other order lies lower.", "Moments this small change their size as they turn, which the model leaves out, so the temperatures may be wrong by a factor of two or more.", "The magnons are from linear spin-wave theory without anisotropy. The higher magnons would be broadened by the electrons' spin flips. The model holds these small moments at a fixed size, so its magnons may be far off.", "The response is on a k-mesh of 900 points, with a smearing of 0.1 eV.", "A metal's distant couplings converge slowly. In our test on 142 metals of up to 16 atoms, by the force theorem, a k-mesh 1.5 times as fine, with the couplings faded out by 36 Å, changed the mean-field temperature by a median 1%. It changed those stiffnesses and magnon speeds that we would give as values by a median 3%, and one in ten by over 14%, and it reversed the order's stability against small turns in 9 of the metals.", "The remaining notes are on the crystal's structure and ground state.", "The crystal lies 70 meV per atom above another structure of this formula, one built by analogy with a form of NbRh, in space group Pm-3m."]}, "run_times": {"this_property": ["r²SCAN single point (8 atoms, 120 k-points, spin-polarised, light settings): 18 s on 4 vCPUs (Intel Xeon).", "r²SCAN single point with exchange couplings (8 atoms, 900 k-points, spin-polarised): 7.1 min on 16 vCPUs (Intel Xeon).", "UppASD, classical Heisenberg Monte Carlo temperature scan with the model's ground state and spin waves (4 spins and 4,068 couplings per cell, supercells of some thousands of spins): 7.2 min on 4 vCPUs (Intel Xeon).", "Together these used 2.4 vCPU-hours."]}}